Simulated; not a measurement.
{"formula": "PbVO3", "space_group": "P4mm", "property": "magnetic ordering temperature, exchange couplings and magnons", "method": {"name": "r²SCAN+U (U = 1 eV on V) fit to collinear orders' energies, with a classical Monte Carlo", "program": "The DFT code and UppASD 6.0.2", "known_error": "On oxides and fluorides with a U it was mostly too low, and came within a quarter of the measured ordering temperature for 7 of 9 in our first test but only 1 of 11 in a second, where it gave 0.1 to 2 times the measured one, and it was far too high for a ferromagnetic iodide."}, "notes": ["These values belong to the calculated collinear order, which may well not be the real one, and another order would have others.", "The couplings are from the energies of collinear orders, with the relaxed crystal held. 18 runs were made, in cells of up to 20 atoms. The k-meshes have 36 to 75 points.", "The model leaves out anisotropy, which can hold a collinear order against a small gain.", "The Curie–Weiss temperature is much rougher than an ordering temperature, and can have the wrong sign where couplings compete.", "A coupling's neighbours are the number of such pairs that an atom of its first site has, on average.", "With the same couplings, quantum spins S would have mean-field and Curie–Weiss temperatures (S + 1)/S times as large as these classical ones.", "With a U the couplings and magnons may still be too strong. Classical spins order too low, which can hide that in the temperature.", "The values leave out spin–orbit coupling.", "The remaining notes are on the crystal's structure and ground state.", "The measured crystal that matches it was made under high pressure, and may be only metastable at normal pressure.", "r²SCAN+U can choose the wrong magnetic order, or give one to a crystal that really has none.", "A U can give moments to a compound with one d electron that really has none, as it does the metal SrVO₃, and VO₂, whose ions really pair."], "caution": "Some of these results are doubtful; see the notes after them.", "values": {"neel_temperature_K": 26, "mean_field_temperature_K": 62, "curie_weiss_temperature_K": -62, "model_keeps_the_order": false, "magnon_bandwidth_meV": null, "mean_spins_with_what_they_induce_μB": {"V": 1.0}, "chief_couplings": [{"pair": "V–V", "distance_Å": 3.79, "neighbours": 4, "spins": "opposed", "J_meV": -4.32}, {"pair": "V–V", "distance_Å": 4.77, "neighbours": 2, "spins": "opposed", "J_meV": -0.04}, {"pair": "V–V", "distance_Å": 5.36, "neighbours": 4, "spins": "parallel", "J_meV": -0.28}, {"pair": "V–V", "distance_Å": 6.09, "neighbours": 8, "spins": "parallel", "J_meV": 0.17}, {"pair": "V–V", "distance_Å": 7.18, "neighbours": 8, "spins": "opposed", "J_meV": 0.18}, {"pair": "V–V", "distance_Å": 7.58, "neighbours": 4, "spins": "parallel", "J_meV": -0.06}]}, "measured": ["Measured: Néel temperature 43 K (tetragonal perovskite, two-dimensional antiferromagnetic order).", "Measured: Néel temperature 45 K (ceramic)."], "structure": {"cell": {"a": 3.79, "c": 4.771}, "sites": [["Pb", "1a", 0, 0, 0], ["V", "1b", 0.5, 0.5, 0.4317], ["O", "1b", 0.5, 0.5, 0.7766], ["O", "2c", 0.5, 0, 0.3068]], "relaxed_in": "r²SCAN+U (U = 1 eV on V)", "starting_structure": "a measured one from the Crystallography Open Database"}, "ground_state": {"method": "r²SCAN+U", "program": "dft", "energy_above_hull_meV_per_atom": 15, "magnetic_order": "antiferromagnetic"}, "notes_on_the_results": {"notes": ["They are fitted to E = −Σ J e·e over pairs of unit vectors, so a positive J favours parallel spins. There are 6 couplings, out to 7.6 Å, which take in those of longer bonds. The fit misses the energies by 0.00 meV per spin, where those energies span 19 meV per spin.", "All of one atom's couplings add up to: V +15.9 meV. In such a sum each counts as positive where it favours this order. In the model, parallel spins lie 16 meV per spin above this order, with the structure held.", "Cooled in UppASD, the model ends in another collinear order, 0.02 meV per spin below this order. That gain is 0.2% of the cooled state's energy. In that state the V–V pairs at 6.09 Å that are parallel in this order have a mean cosine of −1.00, and the V–V pairs at 7.18 Å that are opposed in this order have a mean cosine of +1.00.", "In a classical Monte Carlo (UppASD) the cooled state orders at 26 K, against 62 K in mean field. That state isn't the collinear order that was calculated, but is nearly level with it and has no net moment either, so its temperatures are taken for the crystal's. In one direction its order has next to no stiffness, since its layers or chains are hardly coupled or since couplings cancel, and a lone layer or chain of such spins never quite orders. So the Monte Carlo's figure is only an estimate: the temperature at which the order spreads across the finite sample that was simulated, or across one of its layers. Whether and where the real crystal orders would depend on its anisotropy and on quantum fluctuations, which are left out."]}, "run_times": {"this_property": ["r²SCAN+U single point, 16 runs (spin-polarised): from 10 s (10 atoms, 75 k-points) to 40 s (20 atoms, 48 k-points) on 4 vCPUs (AMD EPYC), summing to 4.9 min.", "r²SCAN+U single point, 2 runs (20 atoms, 50 k-points, spin-polarised): 17 s each on 16 vCPUs (AMD EPYC).", "UppASD, classical Heisenberg Monte Carlo temperature scan with the model's ground state and spin waves (2 spins and 30 couplings per cell, supercells of some thousands of spins): 1.7 min on 16 vCPUs (AMD EPYC).", "Together these used 56 vCPU-minutes."]}}